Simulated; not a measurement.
{"title": "The residual resistivity of Ir (fcc) with C between the sites, 12.0 for each 100 of all its sites", "composition, at.%": {"Ir": 89.3, "C": 10.7}, "the perfect crystal": "Ir (fcc), Fm-3m (225)", "series": ["The residual resistivity of Ir (fcc) with C between the sites", "The residual resistivity of Ir (fcc) with defects, about 12 for each 100 of all the crystal's sites", "The residual resistivity of conductors with C between the sites, about 12 for each 100 of all the crystal's sites"], "method": "The Kubo–Greenwood formula, summed by our own script on the levels and velocities of plane-wave PAW DFT in VASP 6.6.1, in r²SCAN, PBEsol and LDA, all on structures that PBEsol relaxed at 520 eV on 2×2×2 k-points. Each method has one self-consistent run on each cell, on 8 other inequivalent k-points, at 400 eV, with a Gaussian smearing of 0.1 eV and the PBE PAW datasets C and Ir. The runs have no spin, and no moments were tried. A periodic cell conducts perfectly by itself, so each one's conductivity, as a mean over directions, was summed with an added scattering rate η of 0.1 to 0.5 eV (a Lorentzian's half width), and fitted to 1/(ρ + aη) + cη. The result is the cells' mean ρ, and the extrapolation is our own. The atoms are at rest, so it leaves out phonons, as well as grain boundaries, surfaces, spin–orbit coupling and localisation beyond the cell.", "structures found by": "Three supercells of different shapes each had 208 Ir sites. In each, 25 C atoms were put at random, but at least 2.45 Å apart, on images of one place. That place is the lowest that the learned potential PET-MAD found for a lone one, by relaxing it from 3 holes and points between neighbours. Each cell was shaken and relaxed on PET-MAD, and PBEsol then relaxed its atoms and its cell. The disorder is frozen in, and wasn't annealed. We didn't calculate whether the crystal would hold so much, or would hold it in this form, so a real film may instead have other defects, clusters or a second phase.", "our tests": "We compared about 680 of our results with about 3 defects for each 100 sites, in PBEsol, with the dilute limit by another method and program, which they needn't match exactly. In hosts with ample carriers, about 530 defects with no spin gave a median of 0.99 times that limit, with four fifths between 0.78 and 1.22 times, and all between 0.3 and 2.5. Another 70 weak scatterers, whose limit is under 5 µΩ·cm, gave 0.8 to 2.3 times, and 34 that were run with spin 0.2 to 1.9. In semimetals and other hosts with few carriers, 46 gave 0.1 to 3.3 times. That leaves out the cases that we call unresolved and ten whose guests lay in another place, and no larger amount was compared. The functionals share these errors, so their spread is no bound on them.", "lab check": "This method narrowly passed its lab check on crystals. r²SCAN (or PBEsol, for three with moments) was off by a factor of 1.32 on average, where our limit for passing is 1.35, against the measured residual resistivities of 21 crystals with 2 to 26% of vacancies or solutes. It gave 0.6 to 1.3 times the measured value, but 3.5 times for one nitride whose perfect crystal is unstable. It put in the right order all ten pairs that differ only in amount, and whose measured values differ by over 20%. None had interstitials or exchanged atoms, and none was of NiAl, TiN, Ru, Mo, Rh or Ir.", "doubts": ["Spin–orbit coupling, which these values lack, raised the resistivity of a lone defect of their sort by 20% in our other runs."], "results": {"r²SCAN": {"the residual resistivity, in µΩ·cm": 24.6, "the same from each cell alone, µΩ·cm": [24.9, 24.5, 24.2], "the same from η of 0.2 to 0.6 eV, µΩ·cm": 25.0, "the same for the perfect crystal, which should give zero, µΩ·cm": 0.1, "states at the Fermi level, per eV and atom": 0.99, "the perfect crystal's states there": 0.81}, "PBEsol": {"the residual resistivity, in µΩ·cm": 24.8, "the same from each cell alone, µΩ·cm": [25.1, 24.8, 24.4], "the same from η of 0.2 to 0.6 eV, µΩ·cm": 25.2, "the same for the perfect crystal, which should give zero, µΩ·cm": 0.1, "states at the Fermi level, per eV and atom": 1.0, "the perfect crystal's states there": 0.84}, "LDA": {"the residual resistivity, in µΩ·cm": 24.6, "the same from each cell alone, µΩ·cm": [25.0, 24.7, 24.3], "the same from η of 0.2 to 0.6 eV, µΩ·cm": 25.1, "the same for the perfect crystal, which should give zero, µΩ·cm": 0.1, "states at the Fermi level, per eV and atom": 1.0, "the perfect crystal's states there": 0.84}}, "the methods' range, as % of their mean": 1, "the resistivity over the number of defects for each 100 of all the sites, µΩ·cm": {"r²SCAN": 2.0, "PBEsol": 2.1, "LDA": 2.0}, "the relaxed cells, in PBEsol": {"density, g/cm³": 21.4, "the perfect crystal's density, g/cm³": 22.6, "swelling over the perfect crystal with as many sites, % by volume (unsure by 0.5 points or more)": 6.9, "a guest's mean number of host atoms within 1.25 times its distance from the second nearest": {"Ir": 5.9}, "the largest principal strain of any cell against the perfect crystal, at equal volumes, % (unsure by up to 2 points)": 0.4, "rms move of the atoms from their sites, Å": 0.12, "shortest and typical distance from an atom of the first element to the nearest of the second, Å": {"C–C": [2.57, 2.91], "C–Ir": [1.92, 2.0], "Ir–Ir": [2.55, 2.66]}}, "the first cell": {"vectors, Å": [[3.924, -9.77, 9.833], [3.909, -7.799, -11.776], [13.749, 5.874, 0.006]], "atoms, Å": [["C", 13.73, -7.79, 0.01], ["C", 15.61, 0.07, -5.4], ["C", 13.69, 4.04, -0.05], ["C", 15.52, -5.83, 3.84], ["C", 13.7, -11.71, -3.95], ["C", 7.88, -5.9, -3.94], ["C", 7.85, -5.84, 0.18], ["C", 9.92, -11.72, 3.95], ["C", 3.94, -5.84, -7.4], ["C", 17.45, -9.69, 1.91], ["C", 15.68, -3.79, 5.96], ["C", 5.82, -11.65, 3.91], ["C", 9.82, 1.96, -1.87], ["C", 13.71, -0.12, 0.08], ["C", 13.7, -1.97, -5.88], ["C", 11.91, -2.04, -3.87], ["C", 11.75, -7.82, -5.88], ["C", 6.0, -9.72, -6.08], ["C", 17.69, -3.88, 3.94], ["C", 15.63, -3.95, -5.87], ["C", 5.92, -9.76, -1.86], ["C", 12.33, 1.95, -3.88], ["C", 9.67, -0.05, -3.97], ["C", 7.96, -5.88, -8.02], ["C", 19.69, -9.76, -0.18], ["Ir", 17.63, -3.92, -9.79], ["Ir", 17.65, -5.86, -7.87], ["Ir", 17.64, -7.78, -5.89], ["Ir", 15.75, -11.67, -3.94], ["Ir", 17.62, -9.71, -3.93], ["Ir", 19.63, -7.76, -3.95], ["Ir", 15.67, -13.69, -1.9], ["Ir", 17.58, -11.74, -1.99], ["Ir", 19.63, -9.7, -2.16], ["Ir", 11.73, -5.85, -9.83], ["Ir", 13.68, -3.92, -9.82], ["Ir", 15.65, -2.03, -9.9], ["Ir", 9.78, -9.77, -7.88], ["Ir", 11.75, -7.81, -7.96], ["Ir", 13.69, -5.86, -7.89], ["Ir", 15.7, -3.9, -7.95], ["Ir", 9.81, -11.71, -5.9], ["Ir", 11.73, -9.84, -5.91], ["Ir", 13.81, -7.81, -5.9], ["Ir", 15.69, -5.97, -5.89], ["Ir", 17.68, -3.89, -5.79], ["Ir", 9.82, -13.64, -3.95], ["Ir", 11.66, -11.71, -3.94], ["Ir", 13.74, -9.67, -3.92], ["Ir", 15.69, -7.8, -3.93], ["Ir", 17.64, -5.91, -3.91], ["Ir", 9.85, -15.57, -2.03], ["Ir", 11.76, -13.65, -1.99], ["Ir", 13.71, -11.72, -1.9], ["Ir", 15.7, -9.75, -2.0], ["Ir", 17.65, -7.77, -2.02], ["Ir", 15.64, -11.74, -0.04], ["Ir", 17.57, -9.77, -0.15], ["Ir", 19.65, -7.69, -0.08], ["Ir", 5.92, -7.79, -9.91], ["Ir", 7.86, -5.83, -10.02], ["Ir", 9.8, -3.88, -9.87], ["Ir", 5.87, -9.75, -8.06], ["Ir", 7.86, -7.91, -7.9], ["Ir", 9.94, -5.84, -7.9], ["Ir", 11.72, -3.9, -7.92], ["Ir", 13.66, -2.0, -7.96], ["Ir", 15.72, 0.03, -8.0], ["Ir", 5.88, -11.78, -5.91], ["Ir", 7.98, -9.78, -5.9], ["Ir", 9.72, -7.82, -5.89], ["Ir", 11.72, -5.79, -5.89], ["Ir", 13.61, -4.0, -5.9], ["Ir", 15.87, -1.86, -6.01], ["Ir", 7.9, -11.74, -3.95], ["Ir", 9.8, -9.78, -3.91], ["Ir", 11.77, -7.81, -3.8], ["Ir", 13.74, -5.86, -3.87], ["Ir", 15.74, -3.94, -3.79], ["Ir", 7.89, -13.62, -2.03], ["Ir", 9.81, -11.71, -1.98], ["Ir", 11.72, -9.77, -1.97], ["Ir", 13.74, -7.79, -2.04], ["Ir", 15.74, -5.85, -1.97], ["Ir", 17.6, -3.93, -1.88], ["Ir", 8.01, -15.58, -0.15], ["Ir", 9.83, -13.6, -0.1], ["Ir", 11.73, -11.71, -0.04], ["Ir", 13.68, -9.85, -0.04], ["Ir", 15.79, -7.78, -0.06], ["Ir", 17.67, -5.87, 0.01], ["Ir", 13.66, -11.74, 1.89], ["Ir", 15.46, -9.75, 1.92], ["Ir", 17.65, -7.7, 1.94], ["Ir", 3.96, -7.82, -7.98], ["Ir", 5.88, -5.84, -8.01], ["Ir", 7.85, -3.83, -7.94], ["Ir", 5.83, -7.7, -5.86], ["Ir", 7.76, -5.82, -5.94], ["Ir", 9.79, -3.92, -5.95], ["Ir", 11.62, -1.95, -5.98], ["Ir", 13.61, 0.11, -5.82], ["Ir", 5.89, -9.8, -3.93], ["Ir", 7.89, -7.92, -3.91], ["Ir", 9.9, -5.85, -3.86], ["Ir", 11.79, -4.03, -3.89], ["Ir", 13.95, -1.95, -3.82], ["Ir", 15.82, -0.06, -3.47], ["Ir", 5.9, -11.8, -2.0], ["Ir", 7.96, -9.77, -1.96], ["Ir", 9.85, -7.85, -1.95], ["Ir", 11.76, -5.83, -1.93], ["Ir", 13.78, -3.94, -1.93], ["Ir", 15.76, -2.05, -1.82], ["Ir", 7.88, -11.7, -0.05], ["Ir", 9.81, -9.77, 0.01], ["Ir", 11.66, -7.81, 0.0], ["Ir", 13.71, -5.74, 0.01], ["Ir", 15.73, -3.92, 0.05], ["Ir", 7.91, -13.64, 1.83], ["Ir", 9.8, -11.71, 1.84], ["Ir", 11.71, -9.77, 1.94], ["Ir", 13.61, -7.78, 2.03], ["Ir", 15.67, -5.86, 1.84], ["Ir", 17.66, -3.89, 1.92], ["Ir", 13.6, -9.75, 3.8], ["Ir", 15.53, -7.88, 3.93], ["Ir", 17.58, -6.03, 4.11], ["Ir", 3.95, -5.86, -5.45], ["Ir", 5.82, -3.99, -5.87], ["Ir", 7.96, -2.0, -5.93], ["Ir", 3.96, -7.84, -3.73], ["Ir", 5.85, -5.85, -3.75], ["Ir", 7.83, -3.84, -3.88], ["Ir", 9.74, -2.09, -3.9], ["Ir", 11.7, 0.03, -3.85], ["Ir", 14.25, 1.93, -3.88], ["Ir", 5.88, -7.73, -1.85], ["Ir", 7.88, -5.85, -1.88], ["Ir", 9.81, -3.89, -1.88], ["Ir", 11.76, -2.0, -1.82], ["Ir", 13.77, -0.02, -1.93], ["Ir", 5.89, -9.73, 0.15], ["Ir", 7.89, -7.88, 0.05], ["Ir", 9.9, -5.84, 0.04], ["Ir", 11.73, -3.91, 0.04], ["Ir", 13.73, -2.12, 0.04], ["Ir", 15.82, 0.03, 0.06], ["Ir", 5.94, -11.7, 1.85], ["Ir", 7.88, -9.7, 1.95], ["Ir", 9.82, -7.81, 1.99], ["Ir", 11.7, -5.8, 1.98], ["Ir", 13.66, -3.87, 1.97], ["Ir", 15.67, -1.9, 1.96], ["Ir", 7.88, -11.68, 3.99], ["Ir", 9.8, -9.65, 3.93], ["Ir", 11.67, -7.77, 3.9], ["Ir", 13.51, -5.81, 3.9], ["Ir", 15.57, -3.75, 3.84], ["Ir", 13.54, -7.72, 5.85], ["Ir", 15.56, -5.9, 5.99], ["Ir", 17.78, -3.84, 5.99], ["Ir", 6.08, -13.71, 3.77], ["Ir", 3.98, -3.87, -3.75], ["Ir", 5.88, -1.94, -3.78], ["Ir", 7.68, 0.01, -3.91], ["Ir", 4.02, -5.85, -1.79], ["Ir", 5.86, -3.84, -1.87], ["Ir", 7.8, -1.98, -1.9], ["Ir", 9.75, -0.11, -1.83], ["Ir", 11.86, 1.94, -1.89], ["Ir", 13.84, 3.92, -2.05], ["Ir", 3.91, -7.78, 0.11], ["Ir", 5.8, -5.83, 0.12], ["Ir", 7.84, -3.78, 0.06], ["Ir", 9.8, -1.98, 0.07], ["Ir", 11.66, -0.04, 0.08], ["Ir", 13.82, 1.95, 0.05], ["Ir", 5.91, -7.77, 2.02], ["Ir", 7.85, -5.83, 2.16], ["Ir", 9.8, -3.87, 2.02], ["Ir", 11.73, -1.96, 2.02], ["Ir", 13.72, 0.02, 2.1], ["Ir", 6.01, -9.62, 3.96], ["Ir", 7.9, -7.76, 3.97], ["Ir", 9.8, -5.83, 3.95], ["Ir", 11.74, -3.85, 3.94], ["Ir", 13.67, -1.88, 3.91], ["Ir", 15.71, 0.04, 3.92], ["Ir", 6.03, -11.63, 6.02], ["Ir", 7.9, -9.67, 5.96], ["Ir", 9.81, -7.77, 5.91], ["Ir", 11.7, -5.81, 5.87], ["Ir", 13.6, -3.84, 5.88], ["Ir", 15.7, -1.78, 5.89], ["Ir", 11.67, -7.81, 7.9], ["Ir", 13.65, -5.77, 7.88], ["Ir", 15.68, -3.9, 7.96], ["Ir", 2.11, -3.86, -1.85], ["Ir", 3.96, -1.9, -1.91], ["Ir", 5.88, 0.02, -1.93], ["Ir", 3.96, -3.87, 0.09], ["Ir", 5.88, -1.94, 0.04], ["Ir", 7.81, -0.03, 0.05], ["Ir", 9.77, 1.92, 0.17], ["Ir", 11.64, 3.89, 0.01], ["Ir", 3.93, -5.84, 2.01], ["Ir", 5.89, -3.87, 2.02], ["Ir", 7.84, -1.96, 1.99], ["Ir", 9.8, -0.03, 2.01], ["Ir", 11.73, 1.93, 2.02], ["Ir", 3.94, -7.68, 3.93], ["Ir", 5.89, -5.83, 3.96], ["Ir", 7.83, -3.88, 3.94], ["Ir", 9.8, -1.94, 3.92], ["Ir", 11.75, 0.01, 3.93], ["Ir", 5.94, -7.74, 5.93], ["Ir", 7.84, -5.86, 5.88], ["Ir", 9.79, -3.88, 5.78], ["Ir", 11.78, -1.9, 5.86], ["Ir", 5.98, -9.69, 7.85], ["Ir", 7.87, -7.78, 7.86], ["Ir", 9.8, -5.95, 7.86], ["Ir", 2.08, -1.93, 0.0], ["Ir", 3.96, 0.01, -0.02], ["Ir", 5.91, 1.94, -0.01], ["Ir", 2.01, -3.93, 2.0], ["Ir", 3.95, -1.93, 1.95], ["Ir", 5.9, -0.02, 1.94], ["Ir", 3.95, -3.92, 3.92], ["Ir", 3.95, -5.83, 5.88], ["Ir", 3.99, -7.73, 7.82], ["Ir", 7.89, -17.41, -2.04]]}, "run_times": ["relaxations with the learned potential PET-MAD, and not DFT, 5 runs (59 to 233 atoms): 27 to 91 s each on 4 vCPUs (AMD EPYC).", "PBEsol relaxation, in VASP, 6 runs (208 to 233 atoms): 2,159 to 17,263 s each on 32 vCPUs (AMD EPYC, Intel Xeon).", "r²SCAN single point with optical matrix elements, in VASP, 6 runs (208 to 233 atoms): 3,847 to 11,033 s each on 32 vCPUs (AMD EPYC, Intel Xeon).", "PBEsol single point with optical matrix elements, in VASP, 6 runs (208 to 233 atoms): 3,660 to 7,633 s each on 32 vCPUs (AMD EPYC).", "LDA single point with optical matrix elements, in VASP, 6 runs (208 to 233 atoms): 3,058 to 9,468 s each on 32 vCPUs (AMD EPYC, Intel Xeon)."]}